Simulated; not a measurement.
{"formula": "Fr2KNiF6", "space_group": "I4/mmm", "property": "magnetic ground state among collinear orders", "method": {"name": "r²SCAN+U (U = 2.4 eV on Ni)", "program": "dft", "known_error": "On oxides and halides with a U in our tests, it told rightly whether a magnet has a net moment or is an antiferromagnet in 158 of 184, missed measured ordered moments by 0.3 μB on average, and gave an order to 10 of 11 that really have none."}, "notes": ["The moments are spins alone, and a site's is that within a sphere whose radius is about 0.4 of its atom's shortest bond.", "A label such as F1 counts that element's sites, in the structure's order.", "The values with spin–orbit coupling rest on a further run, with no atom moved and the spins started along c. All the others leave it out.", "Nearly all the compounds of Fr from which the hull is built are copies of like elements' compounds, so a missing competing phase is likelier than usual.", "In our tests on five chlorides and bromides, the gap in r²SCAN with a U was up to 1.5 eV too narrow. We have tested no fluoride, whose gap may be several eV too narrow."], "caution": "Some of these results are doubtful; see the notes after them.", "values": {"magnetic_order": "ferromagnetic", "kind_of_order_is_decided_in_this_method": false, "net_moment_μB_per_formula_unit": 1.0, "magnetisation_T": 0.063, "site_moments_μB": {"Ni": 0.91, "F1": 0.07}, "with_spin_orbit": {"sizes_of_spin_moments_μB": {"Ni": 0.91}, "net_spin_moment_μB_per_formula_unit": 1.0}, "without_it_on_the_same_k_points": {"sizes_of_spin_moments_μB": {"Ni": 0.91}, "net_spin_moment_μB_per_formula_unit": 1.0}, "list_of_orders": [{"order": "spins opposed in none of the Ni–Ni pairs at 6.32 Å and all at 6.43 Å", "energy_meV_per_magnetic_atom": -0.2}, {"order": "spins opposed in half of the Ni–Ni pairs at 6.32 Å and half at 6.43 Å", "energy_meV_per_magnetic_atom": 0.0}, {"order": "spins opposed in all of the Ni–Ni pairs at 6.32 Å and half at 6.43 Å", "energy_meV_per_magnetic_atom": 0.0}, {"order": "parallel spins", "energy_meV_per_magnetic_atom": 0}]}, "structure": {"cell": {"a": 6.317, "c": 9.251}, "sites": [["Fr", "4d", 0, 0.5, 0.25], ["K", "2a", 0, 0, 0], ["Ni", "2b", 0, 0, 0.5], ["F", "4e", 0, 0, 0.2813], ["F", "8h", 0.2952, 0.2952, 0]], "relaxed_in": "r²SCAN+U (U = 2.4 eV on Ni)", "starting_structure": "a guess, made by putting other elements into another crystal's structure, with its cell estimated from like compounds, by learned potentials and a fit to DFT's volumes"}, "ground_state": {"method": "r²SCAN+U", "program": "dft", "energy_above_hull_meV_per_atom": 0}, "notes_on_the_results": {"notes": ["By their coarse meshes of k-points, the list's energies can be several meV off.", "The lowest orders that were compared lie within 1 meV per magnetic atom of each other, so in this method the crystal would order only below about 10 K, if at all, unless other pairs of spins couple more strongly.", "The magnetic order is undecided, since the lowest states are too close to rank with confidence. One of them has opposed spins and no net moment, and the values are for another.", "This is the lowest state found from five collinear starts. The list's distances and energies, per Ni, are from rougher runs with fewer k-points, on the structure relaxed from parallel spins. With the full k-points, and relaxed only where that promised a gain, the best other state lies within 0.1 meV per Ni of it. In the rougher runs, an opposed order at 0.0 meV per Ni has a gap in r²SCAN+U that is 0.13 eV wider than parallel spins'. The list leaves out the state without moments, which lies at +1011.", "The electrons with a U may settle in several states, and this is the lowest that a search found in this cell. A run that starts from free atoms' orbitals, with high parallel spins, ends instead in another insulating state with moments of 2.2 μB. Before DFT's relaxation, which may have begun from a structure that a learned potential had relaxed, that lies 9 meV per atom above the lowest state that a search of the orbitals finds."]}}